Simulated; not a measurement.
{"formula": "SrRhPdSn2", "space_group": "P4/nmm", "property": "relaxed structure and formation energy", "method": {"name": "r²SCAN", "program": "dft", "known_error": "On alloys and other crystals with few anions or none in our tests, it missed measured formation enthalpies by 0.05 eV per atom and volumes by 1.5% on average. Its competing phases and elements may have used any of our builds. Put on one zero, their energies agreed within 0.13 meV per atom in nine of ten, but about one magnetic run in fifty ended in another state."}, "notes": ["A learned potential took the relaxation's first steps, and DFT finished it. No distortion of lower symmetry was looked for, except any that an order of spins or orbitals brings, so the crystal may be unstable against one.", "The values with spin–orbit coupling rest on a further run, with no atom moved. All the others leave it out.", "The hull is built from a list of measured and predicted phases of these elements, in the same method. Most of those were relaxed by a learned potential and then loosely by DFT, which in a few left the potential's cell as it was.", "In our tests the cohesive energies of 22 transition metals missed by 0.4 eV per atom on average, and a compound carries its elements' errors in proportion.", "The states at the Fermi level are averaged over about 0.1 eV.", "A label such as Sn1 counts that element's sites, in the structure's order.", "r²SCAN puts grey tin, the reference for Sn, about 0.1 eV per atom too far below white tin, the metal (against the real difference in Mehl et al., arXiv:2010.07168). So a metal's formation energy can be about 0.1 eV too high for each Sn atom, as our fit to measured intermetallics also finds, with a wide scatter. That changes its energy above the hull only where elemental Sn is a competing phase."], "structure": {"origin_choice": 2, "cell": {"a": 4.49, "c": 11.221}, "sites": [["Sr", "2c", 0.25, 0.25, 0.2437], ["Rh", "2a", 0.75, 0.25, 0], ["Pd", "2c", 0.25, 0.25, 0.6378], ["Sn", "2b", 0.75, 0.25, 0.5], ["Sn", "2c", 0.25, 0.25, 0.8787]], "relaxed_in": "r²SCAN", "before_relaxation": {"source": "a calculated one from the Open Quantum Materials Database", "space_group": "P4/nmm", "origin_choice": 2, "cell": {"a": 4.543, "c": 11.225}, "sites": [["Sr", "2c", 0.25, 0.25, 0.2437], ["Rh", "2a", 0.75, 0.25, 0], ["Pd", "2c", 0.25, 0.25, 0.6372], ["Sn", "2b", 0.75, 0.25, 0.5], ["Sn", "2c", 0.25, 0.25, 0.8777]]}}, "values": {"formation_energy_eV_per_atom": -0.724, "energy_above_hull_meV_per_atom": 0, "cohesive_energy_eV_per_atom": 4.3, "band_gap_eV": 0.0, "states_at_fermi_level_per_eV_per_atom": 0.39, "unenhanced_sommerfeld_coefficient_mJ_per_K2_per_mol_of_atoms": 0.92, "density_g_per_cm3": 7.84, "volume_Å3_per_atom": 22.62, "magnetic_order": "none", "formation_energy_with_spin_orbit_eV_per_atom": -0.721, "band_gap_with_spin_orbit_eV": 0.0, "states_at_fermi_level_with_spin_orbit_per_eV_per_atom": 0.39, "dimensions_of_bonding": 3, "is_polar": false, "nearest_neighbours_Å": {"Rh–Sn": 2.63, "Pd–Sn": 2.7, "Sr–Pd": 3.44}, "neighbours": {"Sr": "4 Pd at 3.44 Å, 8 Sn (4 at 3.46 and 4 at 3.65 Å) and 4 Rh at 3.54 Å [1 more Sn at 4.10 Å]", "Rh": "4 Sn at 2.63 Å, 4 Rh at 3.18 Å and 4 Sr at 3.54 Å", "Pd": "5 Sn (1 at 2.70 and 4 at 2.73 Å) and 4 Sr at 3.44 Å", "Sn1": "4 Pd at 2.73 Å, 4 Sn at 3.18 Å and 4 Sr at 3.65 Å [distorted cuboctahedron]", "Sn2": "4 Rh at 2.63 Å, 1 Pd at 2.70 Å and 4 Sr at 3.46 Å [1 more Sr at 4.10 Å]"}, "lowest_mixture_of_other_formulas": [{"formula": "SrPd2Sn2", "space_group": "P2_1/m", "share_of_atoms": 0.5, "formation_energy_eV_per_atom": -0.747, "structure_is_from": "OQMD"}, {"formula": "SrRh2Sn2", "space_group": "P4/nmm", "share_of_atoms": 0.5, "formation_energy_eV_per_atom": -0.679, "structure_is_from": "OQMD"}], "energy_above_that_mixture_meV_per_atom": -11}, "notes_on_the_results": {"notes": ["The formation energy is relative to fcc Sr (ferromagnetic in r²SCAN, unlike the real metal; the moments lower that metal by about 8 meV per Sr atom), fcc Rh, fcc Pd (ferromagnetic in r²SCAN, unlike the real metal; the moments lower that metal by about 10 meV per Pd atom) and grey Sn.", "Another structure of this formula, one from OQMD in space group P4/nmm too but with its atoms arranged differently, lies 15 meV per atom above the crystal.", "No lower state came from starting with parallel or opposed spins."]}, "run_times": {"relaxation_and_ground_state": ["The learned potential PET-MAD, first guess at the structure, which DFT may not use (10 atoms): 12 s on 4 vCPUs (Intel Xeon).", "r²SCAN single point, 8 runs: from 10 s (10 atoms, 144 k-points, light settings) to 41 s (20 atoms, 72 k-points, spin-polarised, light settings) on 4 vCPUs (AMD EPYC), summing to 2.8 min.", "r²SCAN single point, 2 runs (20 atoms, 72 k-points, spin-polarised, light settings): 17 to 22 s each on 16 vCPUs (AMD EPYC).", "r²SCAN relaxation (10 atoms, 192 k-points, 6 steps): 12 s on 16 vCPUs (AMD EPYC).", "r²SCAN single point with band energies (10 atoms, 196 k-points, bands at 121 k-points): 15 s on 16 vCPUs (AMD EPYC).", "r²SCAN single point with density of states (10 atoms, 147 k-points, 1,176-point k-mesh for the density of states): 10 s on 16 vCPUs (AMD EPYC).", "r²SCAN+SOC single point with density of states (10 atoms, 147 k-points, 1,176-point k-mesh for the density of states): 36 s on 16 vCPUs (AMD EPYC).", "Together these used 42 vCPU-minutes."]}}